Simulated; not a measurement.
{"formula": "AgMgAlCl6", "space_group": "P-31c", "property": "effective masses", "method": {"name": "r²SCAN without spin–orbit coupling or phonons, as the bare bands' conductivity masses, averaged over each edge's carriers at 300 K", "program": "The DFT code and BoltzTraP2 26.3.1", "known_error": "In our tests against HSE06 with spin–orbit coupling, r²SCAN's mean masses were 8% off for the electrons of 12 semiconductors and 13% off for the holes of nine, which were mostly too light."}, "notes": ["A carrier's mass is the harmonic mean over directions.", "The distance to the next band is the least at one k-point, among the states within 0.1 eV of the edge.", "The remaining notes are on the crystal's structure and ground state.", "r²SCAN puts Cu's and Ag's filled d levels too high, so such a compound's gap is typically 1 to 2 eV too narrow, and can close."], "structure": {"cell": {"a": 6.235, "c": 11.877}, "sites": [["Ag", "2b", 0, 0, 0], ["Mg", "2c", "1/3", "2/3", 0.25], ["Al", "2d", "2/3", "1/3", 0.25], ["Cl", "12i", 0.0191, 0.37, 0.6363]], "relaxed_in": "r²SCAN", "starting_structure": "a calculated one from the Alexandria database"}, "values": {"electron_mass_mₑ": 0.39, "electron_masses_by_direction_mₑ": {"in the ab plane": 0.4, "along c": 0.37}, "electron_density_of_states_mass_mₑ": 0.38, "effective_density_of_conduction_states_at_300_K_per_cm3": 6e+18, "conduction_bottom_at": "Γ", "distance_to_the_next_conduction_band_eV": 1.16, "hole_mass_mₑ": 1.4, "hole_masses_by_direction_mₑ": {"in the ab plane": 1.7, "along c": 1.1}, "hole_density_of_states_mass_mₑ": 7.9, "effective_density_of_valence_states_at_300_K_per_cm3": 5.5e+20, "valence_top_at": "M", "distance_to_the_next_valence_band_eV": 0.0}, "ground_state": {"method": "r²SCAN", "program": "dft", "energy_above_hull_meV_per_atom": 29, "magnetic_order": "none"}, "run_times": {"this_property": ["r²SCAN single point with band energies, 6 runs (18 atoms, 32 k-points): from 9 s (bands at 38 k-points) to 39 s (bands at 320 k-points) on 16 vCPUs (Intel Xeon), summing to 2.1 min.", "BoltzTraP2, band interpolation and Boltzmann transport (18 atoms, 5 bands, 462 irreducible k-points): 24 s on 4 vCPUs (AMD EPYC).", "Together these used 35 vCPU-minutes."]}}